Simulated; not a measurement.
{"material": "amorphous SiO₂/largely crystalline HfO₂ with an oxide layer of 75% Y and 25% Ga", "family": "dipole layers between amorphous silica and largely crystalline hafnia", "design": {"dopant": "Ga", "codopant": "Y", "share": 75}, "added_cations_1e14_per_cm2": {"Ga": 1.81, "Y": 5.44}, "method": "Learned potentials made this structure. NEP89 quenched the two films, and PET-MAD relaxed them, and then, with every mass set to 25 u, melted the middle of the stack at 5000 K, held it at 3200 K for 4.5 ps, cooled it to 1400 K in 9 ps and then to 100 K, and relaxed it. r²SCAN at 500 eV (PAW, Γ point, dipole correction) then relaxed it for up to 12 steps, towards 0.12 eV/Å. Atoms tagged 0 stayed where the potentials put them, and those tagged 2 moved as one body. The undoped stacks' and crystalline oxides' values were calculated beforehand in the DFT code, with the same PAW files. A threshold shift is the vacuum step of a blank, which is the same stack with a layer of HfO₂, less this stack's.", "check_against_measurements": "This method missed its check: for six elements, differences between mean shifts were 0.32 V off, where 0.25 was allowed and predicting no change gives 0.44. That supports a large change's direction, and not its size. The other quantities are unchecked. No measured shift was compared for Ga. Measured with Y alone, in other stacks: −0.14 V for 0.1 nm of its oxide, and −0.22 V for 0.7 nm (Zheng et al., IEEE Transactions on Electron Devices, 2022).", "limits": "There is no silicon channel, gate metal or fixed charge, and the layer was put at the interface by hand. The potentials have no explicit long-range electrostatics. PET-MAD's energies favour large dipoles more than r²SCAN's do, so it probably exaggerates differences between layers. The slab's free faces can set its gap. The melt's height is fixed by an assumed volume for each oxide, which the added thickness mostly repeats.", "note": "This is one small glass. Its step scatters from glass to glass by 0.6 to 1.2 V, depending on the layer, so only the mean of many is a prediction. A state's shares are as the DFT code divides it among the atoms, and another division would give other shares.", "zero_of_the_shifts": "The blank only adds HfO₂ to HfO₂, which should shift nothing, yet its vacuum step lies 0.26 ± 0.05 V from that of the stack with no layer, for an unknown cause. So the zero of these shifts is unsure by about that much, and those from the blank were mostly more negative than the measured ones. This layer's mean shift is negative from the blank and positive from the stack with no layer, so the calculation doesn't show which way it moves a threshold.", "threshold_shift_of_all_cells_V": {"mean": -0.229, "standard_error": 0.067, "cells": 128, "mean_from_the_stack_with_no_layer": 0.036}, "r2SCAN": {"vacuum_step_hafnia_less_silica_eV": -0.343, "slab_gap_eV": 3.628, "highest_filled_state_shares": {"O": 0.96, "Si": 0.0, "Hf": 0.04, "Y": 0.0, "Ga": 0.0}, "lowest_empty_state_shares": {"O": 0.53, "Si": 0.05, "Hf": 0.02, "Y": 0.05, "Ga": 0.36}, "threshold_shift_V": -0.623, "largest_force_left_eV_per_angstrom": 0.08, "dopants": {"Ga": {"effective_coordination_number": 3.6, "oxygen_bond_angstrom": 1.837, "share_of_its_oxygens_on_Si": 0.43, "share_of_its_oxygens_on_Hf": 0.57}, "Y": {"effective_coordination_number": 5.48, "oxygen_bond_angstrom": 2.273, "share_of_its_oxygens_on_Si": 0.5, "share_of_its_oxygens_on_Hf": 0.65}}, "Si_O_Si_bridges": 39, "oxygens_on_one_Si": 18, "O_O_bonds": 0}, "HSE06_on_that_structure": {"vacuum_step_hafnia_less_silica_eV": -0.37, "slab_gap_eV": 4.743}, "structure_from_the_learned_potentials": {"cell_angstrom": [10.5, 10.5, 29.0], "elements": "O Si Si Si O O O Si O O O O O O O Si O O Si Si O O Si O O Si O O Si O Si O Si O Si O O O Si O O O O O Si Si O O O Si O O O O Si O O Si O O O O O Si O Si O Si Si Si O O O O Hf O O O Hf Hf O Hf O Hf Hf O O Hf O O O O Hf O O O O Hf Hf O O O Hf O O Hf O O O O Hf O Hf Hf O O Hf Hf Hf O O O O O O O O O Hf O O Hf Hf Hf Hf O O O O Hf O O O O Y O O Ga Y Ga Y O O O O O O Y O O Y Y O O", "tags": "00010101100101010011101101110001011110000001000010010101011110101100010112121211111222221212111212222222112122211212121121221211112122121122211111111111111111111111", "positions_angstrom": [[7.743, 0.365, 5.561], [9.655, 6.299, 8.18], [7.18, 1.645, 6.436], [8.456, 5.793, 11.035], [1.966, 5.513, 5.763], [2.359, 3.366, 9.655], [10.245, 7.582, 7.395], [2.314, 9.767, 10.343], [2.233, 8.326, 15.878], [6.762, 8.245, 5.367], [7.498, 1.3, 8.014], [9.089, 6.485, 12.323], [8.402, 5.485, 7.529], [9.511, 3.857, 15.667], [0.429, 5.288, 8.102], [0.303, 2.934, 16.108], [3.124, 0.401, 6.788], [3.268, 7.054, 7.526], [0.872, 7.857, 15.207], [4.069, 4.286, 13.401], [6.882, 6.159, 10.927], [9.973, 4.476, 5.81], [5.316, 6.348, 11.249], [5.054, 7.733, 12.102], [5.882, 6.712, 7.354], [7.979, 3.351, 15.976], [6.018, 10.282, 12.229], [7.389, 10.004, 10.058], [1.796, 0.036, 7.658], [5.55, 1.588, 6.237], [4.544, 6.226, 8.112], [1.253, 8.898, 11.142], [3.195, 3.532, 8.204], [9.23, 6.512, 9.74], [9.254, 2.732, 11.487], [8.263, 2.631, 17.46], [10.019, 2.485, 12.875], [1.057, 1.199, 8.552], [6.973, 10.341, 8.563], [4.412, 6.795, 5.227], [4.245, 4.676, 7.73], [9.366, 8.758, 5.375], [4.045, 2.17, 8.313], [6.028, 5.858, 18.279], [7.913, 9.271, 5.956], [8.308, 4.665, 6.132], [7.144, 5.593, 5.328], [2.264, 9.379, 8.703], [2.464, 4.346, 13.013], [2.872, 6.86, 5.948], [5.365, 10.351, 8.205], [4.616, 6.37, 9.752], [7.734, 9.245, 7.604], [3.179, 2.729, 17.885], [6.051, 6.814, 5.742], [2.03, 0.904, 10.855], [7.751, 3.126, 6.106], [7.468, 0.096, 11.557], [0.34, 1.554, 15.251], [2.929, 0.911, 15.673], [7.227, 7.26, 16.437], [1.903, 3.441, 7.192], [8.618, 4.18, 11.125], [0.908, 4.65, 6.669], [4.452, 4.92, 14.874], [4.662, 9.337, 12.229], [0.64, 10.018, 6.686], [0.274, 8.526, 6.195], [4.538, 0.976, 7.355], [1.355, 2.076, 9.871], [1.712, 7.989, 5.557], [8.628, 9.884, 12.447], [7.425, 2.338, 14.886], [2.161, 5.836, 21.951], [9.916, 2.266, 19.625], [10.134, 2.341, 21.745], [10.365, 8.961, 14.475], [2.162, 9.337, 21.954], [4.599, 2.397, 19.653], [4.548, 6.0, 19.671], [4.191, 2.664, 13.717], [10.07, 5.827, 19.635], [5.969, 0.646, 20.07], [3.628, 9.335, 23.352], [6.292, 0.592, 22.25], [7.408, 2.344, 21.952], [4.88, 5.842, 21.768], [6.292, 7.59, 22.25], [8.577, 5.778, 18.29], [4.923, 0.589, 23.724], [0.797, 3.957, 20.066], [7.738, 4.092, 23.768], [5.342, 6.224, 16.246], [3.512, 4.281, 19.814], [8.766, 3.894, 19.876], [7.405, 9.342, 21.955], [1.562, 3.872, 15.628], [3.628, 2.335, 23.352], [8.885, 2.34, 23.332], [10.177, 7.591, 23.699], [7.736, 0.593, 23.767], [10.133, 5.84, 21.745], [3.627, 5.836, 23.35], [4.88, 9.341, 21.769], [3.433, 7.704, 19.74], [4.077, 9.565, 15.738], [2.48, 7.585, 23.768], [0.81, 7.569, 19.989], [2.48, 4.086, 23.768], [4.923, 7.587, 23.725], [1.048, 0.586, 22.233], [8.816, 0.615, 19.362], [9.989, 9.346, 19.6], [1.048, 4.085, 22.23], [0.771, 0.68, 20.045], [2.479, 0.585, 23.773], [7.255, 4.154, 18.558], [8.885, 5.839, 23.332], [2.119, 7.656, 18.161], [6.129, 9.126, 18.264], [10.178, 4.087, 23.701], [5.979, 7.544, 20.196], [10.175, 0.59, 23.7], [4.923, 4.089, 23.726], [1.216, 5.716, 18.266], [4.881, 2.342, 21.769], [5.82, 2.526, 18.059], [5.434, 0.444, 16.233], [4.7, 9.479, 19.612], [3.763, 9.874, 13.514], [2.162, 2.334, 21.954], [8.746, 8.422, 16.062], [1.047, 7.587, 22.23], [8.884, 9.34, 23.332], [7.364, 7.491, 18.666], [7.407, 5.841, 21.953], [3.509, 9.373, 17.757], [8.824, 7.606, 20.048], [7.738, 7.59, 23.767], [6.292, 4.091, 22.251], [10.133, 9.34, 21.745], [10.412, 7.258, 16.346], [3.501, 0.679, 19.63], [8.718, 8.932, 17.95], [7.174, 0.506, 17.755], [4.835, 5.076, 12.187], [8.178, 10.268, 15.781], [1.461, 5.06, 14.296], [10.165, 8.261, 12.345], [2.065, 4.089, 18.63], [2.359, 1.425, 13.715], [0.863, 9.319, 18.119], [7.942, 1.669, 11.523], [10.373, 2.486, 10.337], [6.826, 4.441, 16.333], [3.745, 6.34, 17.538], [1.075, 6.765, 13.984], [4.67, 2.445, 16.074], [4.956, 7.869, 15.309], [3.839, 9.591, 10.853], [2.067, 0.673, 18.007], [8.963, 0.966, 14.157], [6.013, 4.082, 20.154], [0.489, 2.594, 17.727]]}, "structure_after_r2SCAN": {"cell_angstrom": [10.5, 10.5, 29.0], "elements": "O Si Si Si O O O Si O O O O O O O Si O O Si Si O O Si O O Si O O Si O Si O Si O Si O O O Si O O O O O Si Si O O O Si O O O O Si O O Si O O O O O Si O Si O Si Si Si O O O O Hf O O O Hf Hf O Hf O Hf Hf O O Hf O O O O Hf O O O O Hf Hf O O O Hf O O Hf O O O O Hf O Hf Hf O O Hf Hf Hf O O O O O O O O O Hf O O Hf Hf Hf Hf O O O O Hf O O O O Y O O Ga Y Ga Y O O O O O O Y O O Y Y O O", "tags": "00010101100101010011101101110001011110000001000010010101011110101100010112121211111222221212111212222222112122211212121121221211112122121122211111111111111111111111", "positions_angstrom": [[7.743, 0.365, 5.561], [9.655, 6.299, 8.18], [7.18, 1.645, 6.436], [8.482, 5.878, 11.022], [1.966, 5.513, 5.763], [2.378, 3.393, 9.65], [10.245, 7.582, 7.395], [2.358, 9.84, 10.32], [2.353, 8.599, 15.649], [6.762, 8.245, 5.367], [7.498, 1.3, 8.014], [9.128, 6.53, 12.318], [8.402, 5.485, 7.529], [9.7, 4.26, 15.354], [0.429, 5.288, 8.102], [0.419, 3.27, 15.86], [3.124, 0.401, 6.788], [3.268, 7.054, 7.526], [0.954, 8.232, 15.014], [4.044, 4.56, 13.223], [6.95, 6.346, 10.828], [9.973, 4.476, 5.81], [5.385, 6.5, 11.169], [5.09, 7.896, 11.981], [5.882, 6.712, 7.354], [8.132, 3.738, 15.572], [6.065, 10.427, 12.18], [7.428, 10.04, 10.046], [1.796, 0.036, 7.658], [5.55, 1.588, 6.237], [4.544, 6.226, 8.112], [1.374, 8.932, 11.155], [3.195, 3.532, 8.204], [9.288, 6.566, 9.732], [9.338, 2.844, 11.352], [8.357, 2.968, 17.035], [10.307, 2.586, 12.614], [1.057, 1.199, 8.552], [6.973, 10.341, 8.563], [4.412, 6.795, 5.227], [4.245, 4.676, 7.73], [9.366, 8.758, 5.375], [4.045, 2.17, 8.313], [6.148, 6.185, 17.95], [7.913, 9.271, 5.956], [8.308, 4.665, 6.132], [7.144, 5.593, 5.328], [2.264, 9.379, 8.703], [2.542, 5.004, 12.787], [2.872, 6.86, 5.948], [5.365, 10.351, 8.205], [4.629, 6.452, 9.714], [7.734, 9.245, 7.604], [3.25, 3.052, 17.614], [6.051, 6.814, 5.742], [1.971, 0.97, 10.848], [7.751, 3.126, 6.106], [7.527, 0.166, 11.528], [0.426, 1.854, 15.073], [2.973, 1.129, 15.47], [7.313, 7.612, 16.126], [1.903, 3.441, 7.192], [8.605, 4.26, 11.082], [0.908, 4.65, 6.669], [4.546, 5.074, 14.706], [4.704, 9.495, 12.125], [0.64, 10.018, 6.686], [0.274, 8.526, 6.195], [4.538, 0.976, 7.355], [1.335, 2.132, 9.828], [1.712, 7.989, 5.557], [8.659, 9.92, 12.399], [7.689, 2.758, 14.409], [2.264, 6.187, 21.627], [10.027, 2.608, 19.337], [10.237, 2.692, 21.42], [10.52, 9.375, 14.256], [2.265, 9.688, 21.63], [4.707, 2.749, 19.334], [4.668, 6.334, 19.352], [3.958, 2.931, 13.459], [10.165, 6.175, 19.31], [6.087, 1.0, 19.72], [3.73, 9.686, 23.027], [6.395, 0.943, 21.925], [7.51, 2.694, 21.628], [4.982, 6.192, 21.443], [6.395, 7.941, 21.926], [8.68, 6.135, 17.972], [5.025, 0.94, 23.4], [0.904, 4.32, 19.767], [7.841, 4.443, 23.444], [5.452, 6.511, 15.947], [3.617, 4.628, 19.506], [8.868, 4.223, 19.507], [7.507, 9.693, 21.63], [1.718, 4.155, 15.373], [3.73, 2.686, 23.027], [8.987, 2.691, 23.008], [10.28, 7.942, 23.375], [7.839, 0.944, 23.443], [10.236, 6.19, 21.42], [3.729, 6.186, 23.025], [4.982, 9.692, 21.444], [3.539, 8.029, 19.459], [4.216, 9.858, 15.528], [2.582, 7.936, 23.444], [0.913, 7.909, 19.668], [2.582, 4.436, 23.443], [5.026, 7.938, 23.4], [1.151, 0.936, 21.908], [8.923, 0.98, 19.032], [10.078, 9.699, 19.284], [1.15, 4.436, 21.905], [0.876, 1.016, 19.733], [2.582, 0.936, 23.448], [7.37, 4.487, 18.186], [8.987, 6.19, 23.008], [2.223, 7.981, 17.888], [6.192, 9.462, 17.914], [10.281, 4.438, 23.376], [6.089, 7.888, 19.868], [10.278, 0.941, 23.376], [5.026, 4.44, 23.401], [1.313, 6.048, 17.94], [4.983, 2.693, 21.444], [5.896, 2.904, 17.705], [5.518, 0.815, 15.896], [4.8, 9.815, 19.304], [3.765, 10.064, 13.35], [2.265, 2.685, 21.629], [8.803, 8.785, 15.782], [1.15, 7.937, 21.905], [8.986, 9.691, 23.008], [7.463, 7.835, 18.35], [7.509, 6.192, 21.628], [3.596, 9.698, 17.504], [8.928, 7.953, 19.729], [7.84, 7.941, 23.442], [6.395, 4.442, 21.926], [10.236, 9.691, 21.42], [10.47, 7.652, 16.135], [3.619, 1.024, 19.326], [8.79, 9.3, 17.654], [7.235, 0.882, 17.468], [4.993, 5.202, 12.068], [8.202, 10.619, 15.517], [1.452, 5.401, 14.117], [10.208, 8.325, 12.239], [2.162, 4.436, 18.339], [2.276, 1.52, 13.512], [0.953, 9.65, 17.818], [8.087, 1.719, 11.501], [10.33, 2.629, 10.093], [7.01, 4.841, 15.959], [3.861, 6.666, 17.259], [1.036, 7.107, 13.809], [4.604, 2.766, 15.787], [5.035, 8.141, 15.008], [3.917, 9.788, 10.732], [2.149, 0.986, 17.73], [9.1, 1.194, 13.935], [6.137, 4.425, 19.814], [0.59, 2.963, 17.471]]}, "run_times": ["melt and quench of 2 cells with the learned potential PET-MAD, 64 runs (164 atoms): 2,831 to 5,038 s each on 4 vCPUs (AMD EPYC, Intel Xeon).", "r²SCAN relaxation, 128 runs (164 atoms): 103 to 878 s each on 16 vCPUs (AMD EPYC, Intel Xeon).", "HSE06 single point, 4 runs (164 atoms): 434 to 702 s each on 16 vCPUs (AMD EPYC, Intel Xeon)."]}